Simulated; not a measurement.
{"formula": "Rb2(H3PO4)(SeO4)", "space_group": "Pc", "property": "lattice thermal conductivity", "of": {"temperature_K": 300}, "method": {"name": "the phonons' Boltzmann equation with three-phonon, four-phonon and isotope scattering, and wave-like tunnelling between branches, on forces from r²SCAN", "program": "The DFT code, phono3py 4.13 and FourPhonon 1.3, with our own scripts for the force constants", "known_error": "In our tests near 300 K, some in PBEsol, crystals that were too anharmonic for this method or had imaginary modes came out at 0.3 to 4 times the measured value."}, "notes": ["The crystal is taken as perfectly ordered, and any mixing of its elements on one kind of site, as in a solid solution, would usually lower the conductivity, and greatly if their masses differ widely.", "An element's sites are numbered in the order in which the structure lists them.", "Wavevectors q are in the reciprocal axes of the conventional cell.", "The remaining notes are on the crystal's structure and ground state.", "The gap in r²SCAN is typically 20 to 30% too narrow, by our tests."], "caution": "Some of these results are doubtful; see the notes after them.", "structure": {"cell": {"a": 7.478, "b": 7.7, "c": 9.683, "beta": 128.17}, "sites": [["Rb", "2a", 0, 0.0689, 0], ["Rb", "2a", 0.2165, 0.4373, 0.436], ["H", "2a", 0.5089, 0.3417, 0.8344], ["H", "2a", 0.6421, 0.2626, 0.2519], ["H", "2a", 0.7306, 0.2267, 0.6061], ["P", "2a", 0.762, 0.4449, 0.4727], ["Se", "2a", 0.469, 0.0626, 0.9695], ["O", "2a", 0.2641, 0.0791, 0.3829], ["O", "2a", 0.4327, 0.2181, 0.0687], ["O", "2a", 0.4662, 0.1527, 0.8125], ["O", "2a", 0.5202, 0.4756, 0.8333], ["O", "2a", 0.7202, 0.0285, 0.6138], ["O", "2a", 0.7846, 0.2935, 0.3761], ["O", "2a", 0.7589, 0.3571, 0.618], ["O", "2a", 0.9509, 0.4282, 0.0537]], "relaxed_in": "r²SCAN", "starting_structure": "a calculated one from the Materials Project"}, "values": {"conductivity_W_per_m_K": null}, "ground_state": {"method": "r²SCAN", "program": "dft", "energy_above_hull_meV_per_atom": 0, "magnetic_order": "none"}, "notes_on_the_results": {"notes": ["The conductivity isn't settled, since the calculation gives its phonons a mean width of 13.7% of their frequencies, which is too wide for the method, whose limit is 8%. That width may be the method's error, since the crystal has stiff bonds, with phonons up to 2777 cm⁻¹, and where such bonds swing, as in a molecular ion, this method can overstate four-phonon scattering. Without four-phonon scattering, whose calculated rates are unsure once they are so high, the mean width would be 4.9%. The fitted force constants give no imaginary phonon.", "The solution itself came to 0.81 W/(m K), as a mean over directions. That and the figures below may be far off, and count as no values. In our tests, crystals that were too anharmonic mostly came out at 0.4 to 0.9 times their measured conductivities, but CuI at 4 times. The force constants were fitted to the forces in 142 randomly displaced supercells, with Born charges found by perturbation theory with r²SCAN.", "By direction, the solution came to 0.51 W/(m K) along a, 1.14 along b and 0.60 along c, and its principal values are 0.49, 0.79 and 1.14. The lowest lies 14° from a.", "The heat capacity is 1.74 MJ/(m³ K). In displacements as large as classical thermal motion's, the cubic forces are 16% of the harmonic ones. The strongest bonds set that figure, which says little of a loosely held atom. Over all the modes, most of which carry little heat, the phonons' widths are on average 13.7% of their frequencies, and would be 4.9% without four-phonon scattering. Four-phonon collisions make 46% of the scattering of those that carry the heat.", "Half of the heat is carried by phonons below 36 cm⁻¹, and nine tenths below 237, in a spectrum that reaches 2777 and whose widest gap runs from 1319 to 2394. Half is carried by free paths of over 3.7 nm, in modes that hold 0.91% of the heat capacity. Half is carried by phonons that are faster than 1.6 km/s, and half by those that live longer than 1.7 ps. These medians follow whichever modes still carry the heat, so more scattering can raise them. Those figures are of the mean over directions. In the worst one, half of the heat is carried by modes that hold 0.85% of the heat capacity, and the carriers' velocities have a median component that way of 0.99 km/s, and their lifetimes a median of 1.3 ps. In the best, those are 0.43%, 1.5 km/s and 1.7 ps.", "By frequency, in steps of 50 cm⁻¹ from zero, the shares of the heat are 73, 12, 2, 2, 2, 0, 2 and 3%, with 5% above 400. By branch, counted from the lowest at each wavevector, the first 6 carry 25, 22, 10, 14, 3 and 2%, and the other 84 together 24%.", "These are the 8 modes with the largest shares of the heat on this mesh of 175 wavevectors, each with its number of equivalent wavevectors, its frequency, speed and lifetime, and their joint share: branch 2 at q = (0, 1/5, 0), ×2, 17 cm⁻¹, 1.9 km/s, 15 ps, 5.2%; branch 1 at q = (0, 0, 1/5), ×2, 12 cm⁻¹, 1.4 km/s, 18 ps, 3.0%; branch 1 at q = (1/7, 0, −1/5), ×2, 12 cm⁻¹, 1.7 km/s, 14 ps, 2.8%; branch 4 at q = (1/7, 1/5, 0), ×4, 40 cm⁻¹, 2.9 km/s, 2.2 ps, 2.7%; branch 2 at q = (1/7, 0, −1/5), ×2, 12 cm⁻¹, 2.4 km/s, 6.0 ps, 2.6%; branch 1 at q = (1/7, 1/5, −1/5), ×4, 18 cm⁻¹, 2.1 km/s, 3.8 ps, 2.6%; branch 1 at q = (0, 1/5, 0), ×2, 13 cm⁻¹, 1.5 km/s, 12 ps, 2.5%; branch 4 at q = (1/7, 1/5, −1/5), ×4, 40 cm⁻¹, 3.0 km/s, 1.6 ps, 2.2%. The modes nearest Γ also stand for the longer waves that the mesh misses, so their shares, and those of the lowest frequencies, depend on the mesh. The four-phonon rates are sampled at random, so the lifetime and share of a mode that is scattered mostly that way can be far off.", "It would be 31% higher without four-phonon scattering, the same with one isotope of each element, and the same by relaxation times, which treat every collision as resisting the flow. Tunnelling between modes gives 71% of it, or 0.58 W/(m K), which is left out of the shares of the heat above. Our own correction for the longest sound waves, which phono3py's mesh samples poorly, gives 5% of the conductivity. In grains of 100 nm, whose walls scatter every phonon, it is 0.79 W/(m K), or 98% as much. That includes 0.58 W/(m K) of tunnelling, which was calculated again with the walls' scattering added to the modes' widths. Of the heat in those grains, tunnelling aside, half is carried below 37 cm⁻¹ and nine tenths below 321, and the lowest three branches carry 55%. With tunnelling, the conductivity within such a grain is 0.50 W/(m K) along a, 1.12 along b and 0.59 along c. Tunnelling isn't calculated again for the mean values without four-phonon scattering and with one isotope of each element, but is held at 0.58 W/(m K).", "By the fitted force constants, the lowest optical mode at Γ is 24 cm⁻¹, with 49% of its kinetic energy on Rb (27% on Rb2 and 22% on Rb1), 28% on O and 16% on Se; and the lowest mode of the waves that double the cell, at q = (0, 0, 1/2), is 26 cm⁻¹, moving the atoms mostly along b, with 42% of its kinetic energy on Rb (23% on Rb2 and 19% on Rb1), 31% on O and 19% on Se. Under 40 cm⁻¹ the fit can be off by tens of cm⁻¹, and can hide a weak instability. A mode can be low because its atoms are heavy, so these shares needn't show which atom is held most loosely.", "At 300 K its phonons are strongly damped. Heat then also shifts their frequencies, which is left out, and can change the value by a third or more. The widths and the four-phonon share may be too high, and the conductivity too low, since the crystal has stiff bonds, with phonons up to 2777 cm⁻¹, and where such bonds swing, as in a molecular ion, this method can overstate four-phonon scattering. Hydrogen's zero-point motion is large, and its effect on the force constants is left out. In our test, r²SCAN gave LiH 1.5 times its measured conductivity, and NaH 3 times a pressed pellet's.", "A separate calculation of its harmonic spectrum, by frozen waves, found no imaginary mode at its own wavevectors.", "The remaining notes are on the crystal's structure and ground state.", "Learned potentials relaxed some other structures of this formula and put them higher, and DFT didn't calculate them, so one may still be lower."]}, "run_times": {"this_property": ["Drawing of randomly displaced supercells: 7 s on 4 vCPUs (AMD EPYC).", "r²SCAN single point, 146 runs: from 6 s (120 atoms, 2 k-points) to 58 s (150 atoms, 4 k-points) on 16 vCPUs, summing to 46 min.", "r²SCAN DFPT permittivity and Born charges with their ground state (30 atoms, 3×3×3 k-mesh, further k-points of its own for the field's response): 37 s on 16 vCPUs (Intel Xeon).", "phono3py and FourPhonon, phonon Boltzmann transport with three-phonon scattering and randomly sampled four-phonon processes, after a fit of force constants to given forces (30 atoms, 175 three-phonon q-points): 22 min on 32 vCPUs (AMD EPYC).", "Together these used 24 vCPU-hours."]}}